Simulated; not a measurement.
{"formula": "Y2Ru3Si", "space_group": "P6_3/mmc", "property": "Bader charges", "method": {"name": "r²SCAN, with Bader's analysis of the density", "program": "our DFT code", "known_error": "In our tests on over 100 crystals, our DFT code's and VASP's mean charges of an element differed by 0.01 e in the median, and by about 0.3 e at most, in perchlorates, where our DFT code's match a calculation with all the electrons."}, "notes": ["A Bader charge is not an oxidation state: in a salt it's usually smaller, and in an alloy it also counts how the atoms share the space.", "Our own script averages the atoms' charges, and gives any maximum of the density on a bond between two like atoms of a non-metal or metalloid to those atoms.", "Electrons between the atoms, as in an electride, count as an atom's unless the density has a maximum there.", "The remaining notes are on the crystal's structure and ground state.", "r²SCAN can give a metal moments that are too large, or that the real one lacks, and can choose the wrong order."], "caution": "The crystal's structure or ground state is in some doubt; see the notes after the results.", "structure": {"cell": {"a": 5.423, "c": 8.208}, "sites": [["Y", "4f", "1/3", "2/3", 0.0652], ["Ru", "6h", 0.8307, 0.6614, 0.25], ["Si", "2a", 0, 0, 0]], "relaxed_in": "r²SCAN", "starting_structure": "a calculated one from the Alexandria database"}, "values": {"mean_charges_e": {"Y": 1.56, "Ru": -0.96, "Si": -0.25}, "mean_basin_volumes_Å3": {"Y": 14.4, "Ru": 19.9, "Si": 16.1}}, "ground_state": {"method": "r²SCAN", "program": "our DFT code", "energy_above_hull_meV_per_atom": 81, "magnetic_order": "ferromagnetic", "kind_of_order_is_decided_in_this_method": false}, "notes_on_the_results": {"notes": ["The remaining notes are on the crystal's structure and ground state.", "The magnetic order is undecided, since the lowest states are too close to rank with confidence.", "The ground state leaves out spin–orbit coupling, which is strong on Ru, and can change or remove the moments, and with them the order and any gap."]}, "run_times": {"this_property": ["Our DFT code, r²SCAN single point with Bader charges (12 atoms, 486 k-points, spin-polarised): 30 s on 16 vCPUs (Intel Xeon)."]}}